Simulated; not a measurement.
{"formula": "YCoB5O10", "space_group": "P2_1/c", "property": "orbital make-up of the electronic states", "method": {"name": "r²SCAN+U (U = 2.3 eV on Co), with Löwdin's projections of the states", "program": "our DFT code", "known_error": "In our tests on eleven compounds of Cr to Ni, VASP's U, which acts on other orbitals than our DFT code's, gave the d states 1 to 9 points more of the valence edge, in one made the lowest empty state another band's, and moved the d states' centre up by up to 0.4 eV and the anion's p down by up to 0.6 in the five where those were compared, while another choice of orbitals often changes a share by 10 to 60% of itself."}, "notes": ["Our DFT code projects the states on free atoms' orbitals, made orthogonal by Löwdin's method, and our own script averages over energy, so counts and shares are approximate.", "A shell's centre is the mean energy of the middle 80% of its filled states, over all its element's atoms, and its marks are the means around their 10% and 90% points. Its count includes its share of the bonds, so a formally empty shell has one too.", "What a shell has below the lowest energy that is counted, as in the 2s bands of N, O and F, is left out, so its count can be short.", "Energies are from the valence-band top, and states are counted down to −12 eV. A shell may have gaps between its marks, so its centre is a mean and needn't be a level. Weight in a distant band can pull a mark far out, and the centre too.", "The U lowers the filled states of the shell that it acts on and raises the empty ones, so these figures depend on its size.", "The shares of the highest filled and the lowest empty state are means over any states that are degenerate with them. Those within 0.3 eV can differ, since a flatter band nearby can outweigh that state.", "The rest of the states lies in shells that aren't named, such as most elements' outer s, or in no orbital, as between the atoms. Most metals' empty p shells aren't projected on, so their neighbours' counts and shares take in part of that weight.", "The d shell of Y is wide enough to take in part of the neighbours' states, so its weight in the filled states can be too high.", "The remaining notes are on the crystal's structure and ground state.", "In our tests on oxides, the gap in r²SCAN with a U missed measured ones by 0.5 eV on average, and was about as often too wide as too narrow.", "r²SCAN+U can choose the wrong magnetic order, or give one to a crystal that really has none."], "caution": "The crystal's structure or ground state is in some doubt; see the notes after the results.", "structure": {"cell": {"a": 8.539, "b": 7.595, "c": 12.262, "beta": 130.3}, "sites": [["Y", "4e", 0.0564, 0.1846, 0.2405], ["Co", "4e", 0.4697, 0.5958, 0.8701], ["B", "4e", 0.085, 0.6745, 0.6035], ["B", "4e", 0.1511, 0.6006, 0.9919], ["B", "4e", 0.278, 0.0322, 0.0558], ["B", "4e", 0.3392, 0.5742, 0.2547], ["B", "4e", 0.4769, 0.1878, 0.9107], ["O", "4e", 0.0247, 0.7301, 0.9784], ["O", "4e", 0.0964, 0.1098, 0.9195], ["O", "4e", 0.1135, 0.5531, 0.8715], ["O", "4e", 0.1929, 0.7069, 0.2287], ["O", "4e", 0.2302, 0.5277, 0.6474], ["O", "4e", 0.3126, 0.0911, 0.8013], ["O", "4e", 0.3076, 0.5328, 0.1231], ["O", "4e", 0.3281, 0.6255, 0.5097], ["O", "4e", 0.4216, 0.1519, 0.4279], ["O", "4e", 0.4554, 0.1483, 0.1387]], "relaxed_in": "r²SCAN+U (U = 2.3 eV on Co)", "starting_structure": "a measured one from the Crystallography Open Database"}, "values": {"filled_shells": {"Y 4d": {"electrons_per_atom": 1.1, "centre_eV": -3.46, "lower_mark_eV": -6.6, "upper_mark_eV": -1.5}, "Co 3d": {"electrons_per_atom": 7.2, "centre_eV": -2.25, "lower_mark_eV": -4.9, "upper_mark_eV": -0.1}, "B 2p": {"electrons_per_atom": 1.1, "centre_eV": -5.78, "lower_mark_eV": -8.0, "upper_mark_eV": -2.9}, "O 2p": {"electrons_per_atom": 4.9, "centre_eV": -3.63, "lower_mark_eV": -7.7, "upper_mark_eV": -1.0}}, "shares_within_0.3_eV_of_the_valence_band_top_percent": {"Co 3d": 60, "O 2p": 38, "B 2p": 1, "the rest": 2}, "shares_within_0.3_eV_of_the_conduction_band_bottom_percent": {"Co 3d": 94, "O 2p": 3, "B 2p": 1, "Y 4d": 1, "the rest": 2}, "shares_of_the_highest_filled_state_percent": {"Co 3d": 68, "O 2p": 30, "the rest": 1}, "shares_of_the_lowest_empty_state_percent": {"Co 3d": 94, "O 2p": 2, "Y 4d": 1, "B 2p": 1, "the rest": 1}, "other_spins_edge_below_the_valence_band_top_eV": 0.1, "other_spins_edge_above_the_conduction_band_bottom_eV": 2.01, "top_and_bottom_have_opposite_spins": false}, "ground_state": {"method": "r²SCAN+U", "program": "our DFT code", "energy_above_hull_meV_per_atom": 0, "magnetic_order": "ferromagnetic", "kind_of_order_is_decided_in_this_method": false}, "notes_on_the_results": {"notes": ["The remaining notes are on the crystal's structure and ground state.", "The magnetic order is undecided, since the lowest states are too close to rank with confidence.", "The electrons with a U may settle in several states, and this is the lowest that a search found in this cell."]}, "run_times": {"this_property": ["Our DFT code, r²SCAN+U single point with density of states (68 atoms, 36 k-points, 336-point k-mesh for the density of states, spin-polarised): 7.0 min on 16 vCPUs (AMD EPYC)."]}}